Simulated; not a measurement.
{"formula": "RhGaAl2", "space_group": "Cmcm", "property": "plasma frequency and Fermi velocity", "method": {"name": "r²SCAN", "program": "The DFT code and BoltzTraP2 26.3.1", "known_error": "In our tests on 28 metals, its plasma frequencies missed the measured ones by 13% in the median and were mostly too high, most of all in the magnets Fe and FeSn, at 1.7 and 2.6 times the measured."}, "notes": ["BoltzTraP2 interpolated the bands from 306 irreducible k-points. The sums over the Fermi surface are at 300 K, without spin–orbit coupling. The plasma frequency is Drude's, unscreened. All electrons are taken to have one mean free path λ, which isn't calculated. Correlations that make electrons heavier are left out."], "structure": {"cell": {"a": 3.103, "b": 9.423, "c": 8.268}, "sites": [["Rh", "4c", 0, 0.2406, 0.25], ["Ga", "4c", 0, 0.9621, 0.25], ["Al", "8f", 0, 0.3638, 0.5372]], "relaxed_in": "r²SCAN", "starting_structure": "a calculated one from the Alexandria database"}, "values": {"plasma_frequency_eV": 4.67, "rms_fermi_velocity_1e5_m_per_s": 6.79, "resistivity_times_mean_free_path_1e-16_ohm_m2": 16.3, "lowest_plasma_frequency_eV": 3.86, "highest_plasma_frequency_eV": 5.34, "resistivity_times_mean_free_path_along_best_axis_1e-16_ohm_m2": 13.5, "resistivity_times_mean_free_path_along_worst_axis_1e-16_ohm_m2": 20.5}, "ground_state": {"method": "r²SCAN", "program": "dft", "energy_above_hull_meV_per_atom": 81, "magnetic_order": "none"}, "notes_on_the_results": {"notes": ["The plasma frequency is 5.34 eV along c, 4.70 along b and 3.86 along a, with a root mean square of 4.67. On their own k-mesh, these sums have 0.27 states per eV and atom at the Fermi level.", "The resistivity times λ is 13.5 × 10⁻¹⁶ Ω m² along c, 16.4 along b and 20.5 along a, with a harmonic mean of 16.3."]}, "run_times": {"this_property": ["r²SCAN single point with band energies (8 atoms, 432 k-points, bands at 120 k-points): 15 s on 4 vCPUs (AMD EPYC).", "r²SCAN single point with band energies, 2 runs (8 atoms, 432 k-points): 8 s (bands at 306 k-points) and 8 s (bands at 320 k-points) on 16 vCPUs (AMD EPYC).", "BoltzTraP2, band interpolation and Boltzmann transport, 2 runs (8 atoms, 4 bands): 7 s (306 irreducible k-points) and 9 s (120 irreducible k-points) on 4 vCPUs (Intel Xeon).", "Together these used 6.3 vCPU-minutes."]}}